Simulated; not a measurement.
{"formula": "Y2CrRuO7", "space_group": "Imma", "property": "magnetic ground state among collinear orders", "method": {"name": "r²SCAN+U (U = 1 eV on Cr)", "program": "dft", "known_error": "On oxides and halides with a U in our tests, it told rightly whether a magnet has a net moment or is an antiferromagnet in 158 of 184, missed measured ordered moments by 0.3 μB on average, and gave an order to 10 of 11 that really have none. Its competing phases and elements may have used one too. Put on one zero, their energies agreed within 0.13 meV per atom in nine of ten, but about one magnetic run in fifty ended in another state."}, "notes": ["The moments are spins alone, and a site's is that within a sphere whose radius is about 0.4 of its atom's shortest bond. That holds only a third to three quarters of a 4d or 5d ion's spin.", "A label such as O2 counts that element's sites, in the structure's order.", "The polarisation is averaged over about 0.1 eV."], "caution": "Some of these results are doubtful; see the notes after them.", "structure": {"cell": {"a": 7.116, "b": 7.151, "c": 10.088}, "sites": [["Y", "4a", 0, 0, 0], ["Y", "4c", 0.25, 0.25, 0.25], ["Cr", "4d", 0.25, 0.25, 0.75], ["Ru", "4b", 0, 0, 0.5], ["O", "4e", 0, 0.25, 0.1268], ["O", "4e", 0, 0.25, 0.4184], ["O", "4e", 0, 0.25, 0.836], ["O", "16j", 0.2033, 0.0417, 0.6252]], "relaxed_in": "r²SCAN+U (U = 1 eV on Cr)", "starting_structure": "a guess, made by putting other elements into another crystal's structure, and relaxing or resizing it with learned potentials"}, "values": {"magnetic_order": "ferrimagnetic", "kind_of_order_is_decided_in_this_method": true, "net_moment_μB_per_formula_unit": 0.0, "site_moments_μB": {"Cr": 2.32, "Ru": -1.52, "O2": -0.11, "O3": -0.03, "O4": -0.13}, "spin_polarisation_at_fermi_level_percent": 100, "whole_band_gap_of_the_insulating_spin_eV": 2.38, "list_of_orders": [{"order": "the ground state's order (spins opposed in none of the Cr–Cr pairs at 3.55 Å, all of the Cr–Ru pairs at 3.57 Å, none of the Ru–Ru pairs at 3.59 Å and none at 6.17 Å)", "energy_meV_per_magnetic_atom": -45}, {"order": "spins opposed in none of the Cr–Cr pairs at 3.55 Å, half of the Cr–Ru pairs at 3.57 Å, all of the Ru–Ru pairs at 3.59 Å and all at 6.17 Å", "energy_meV_per_magnetic_atom": -32}, {"order": "spins opposed in none of the Cr–Cr pairs at 3.55 Å, half of the Cr–Ru pairs at 3.57 Å, all of the Ru–Ru pairs at 3.59 Å and none at 6.17 Å", "energy_meV_per_magnetic_atom": -30}, {"order": "spins opposed in all of the Cr–Cr pairs at 3.55 Å, half of the Cr–Ru pairs at 3.57 Å, all of the Ru–Ru pairs at 3.59 Å and none at 6.17 Å", "energy_meV_per_magnetic_atom": -22}, {"order": "parallel spins", "energy_meV_per_magnetic_atom": 0}]}, "ground_state": {"method": "r²SCAN+U", "program": "dft", "energy_above_hull_meV_per_atom": 0}, "notes_on_the_results": {"notes": ["By their coarse meshes of k-points, the list's energies can be several meV off.", "Spins are opposed in all of the Cr–Ru pairs at 3.57 Å and in none of the Ru–Ru pairs at 3.58 Å.", "This is the lowest state found from 12 collinear starts. The list's distances and energies, per Cr or Ru atom, are from rougher runs with fewer k-points, on the structure relaxed from parallel spins. With the two compared states relaxed and with the full k-points, this state lies 50 meV per Cr or Ru atom below parallel spins. The list leaves out further states, from −29 up.", "The electrons with a U may settle in several states, and this is the lowest that a search found in this cell.", "It is a half-metal, with its gap in the spin of the negative moments.", "The crystal comes out as a metal with its U, which suits insulators: a U favours moments, and an order of charges or orbitals that would open a gap can be missed.", "The ground state leaves out spin–orbit coupling, which is strong on Ru, and can change or remove the moments, and with them the order and any gap."]}}